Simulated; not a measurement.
{"material": "amorphous Hf₀.₆La₀.₄O₁.₅₄N₀.₁₇ on GaN", "family": "amorphous insulators on GaN and silicon carbide", "design": {"channel": "GaN", "host": "Hf", "guest": "La", "share": 0.4, "nitrogen": 0.1}, "what": "one periodic stack of amorphous Hf₀.₆La₀.₄O₁.₅₄N₀.₁₇ and GaN(0001), with two interfaces", "formula": "Ga120Hf22La15H18N127O65", "method": "Quenched from the melt with the learned potential PET-MAD, and partly relaxed in r²SCAN with the channel's inner planes held. The barriers use this stack's line-up, HSE06 edges for the channel, and dielectric-dependent PBE0 edges for the vibrating glass. The channel is two mirrored halves, whose backs are capped with hydrogen and face each other across a gap.", "check_against_measurements": {"summary": "Barriers for holes were compared with 18 photoemission values from three groups, mostly of simple oxides on GaN. A change of insulator within one group's values was 0.63 eV off, against 1.03 eV for predicting no change, but among the metal oxides alone it was hardly better than predicting no change. Barriers for electrons failed the same check (1.6 eV off, no better than no change), and oxynitrides, the interface's own dipole and the other properties are unchecked.", "properties": {"barrier for holes": {"bar": "missed, with an error in a change of 0.63 eV, where 0.5 was allowed and predicting no change gives 1.03", "least_change_taken_as_resolved": "0.65 eV"}}, "failed": {"barrier for electrons": "an error in a change of 1.63 eV, against a bar of 0.50 and 1.60 for predicting no change"}}, "known_limit": "Against 12 measured cases on GaN and SiC, ten of this method's conduction edges were within about 0.8 eV, as often high as low. MgO's was about 3 eV too low, and that of an oxide of Al and Ti 1.5 eV too high. So a change in the barrier for electrons between insulators was no better than predicting none.", "caveats": ["By our own rule, a cell is partly crystallised if its cations' strongest Bragg peak is over half a perfect crystal's. Glassy ones have 0.15 to 0.4 of it, and some lie between.", "The hybrid's gaps of these glasses can miss those of real films by about 2 eV either way. Silica's is 9.9 eV against a measured 8.9 (Afanas'ev and Stesmans, 2000), and MgO's barriers on GaN are 2.3 eV for holes and 0.1 for electrons, against a measured 1.2 and 2.8 (Supardan and colleagues, 2019)."], "against_photoemission": "This very pair wasn't compared. In the check's HfO₂ on GaN, the barrier for holes is 0.31 eV above the median of 2 series of measurements (whose values span 1.3 eV). Nitrogen moves the valence edge, and this design may miss by another amount.", "quench_ps": 13.8, "partly_crystallised": false, "strongest_bragg_peak_of_the_cations": 0.363, "barriers_ev": {"electrons": 1.003, "holes": 0.684}, "r2scan_gap_at_one_k_point_ev": 2.015, "largest_force_left_ev_angstrom": 0.107, "structure_from_learned_potential": {"lattice_angstrom": [[9.567, 5.524, 0.0], [-9.567, 5.524, 0.0], [0.0, 0.0, 45.44]], "sites_fractional": [["Ga", 0.0073, 0.5009, 0.6162], ["Ga", 0.1659, 0.8314, 0.6135], ["Ga", 0.0018, 0.0002, 0.617], ["Ga", 0.1708, 0.3337, 0.6214], ["Ga", 0.3433, 0.6689, 0.6188], ["Ga", 0.3322, 0.1634, 0.6196], ["Ga", 0.5034, 0.4974, 0.6174], ["Ga", 0.6734, 0.8343, 0.6156], ["Ga", 0.503, 0.0037, 0.6148], ["Ga", 0.6651, 0.3307, 0.6178], ["Ga", 0.8336, 0.6653, 0.6175], ["Ga", 0.8361, 0.1693, 0.6185], ["N", 0.1751, 0.6674, 0.6028], ["N", 0.3342, 1.0, 0.6027], ["N", 0.1686, 0.1664, 0.6043], ["N", 0.3353, 0.4998, 0.6043], ["N", 0.5057, 0.8352, 0.6033], ["N", 0.4981, 0.3275, 0.6036], ["N", 0.6687, 0.6662, 0.6028], ["N", 0.8374, 0.003, 0.6033], ["N", 0.6716, 0.1689, 0.6029], ["N", 0.836, 0.4992, 0.6042], ["N", 0.9977, 0.8329, 0.6025], ["N", 0.0046, 0.3332, 0.6039], ["Ga", 0.1682, 0.6661, 0.5599], ["Ga", 0.3338, 0.0013, 0.5599], ["Ga", 0.1675, 0.1674, 0.5611], ["Ga", 0.3328, 0.4994, 0.5612], ["Ga", 0.5002, 0.8328, 0.5601], ["Ga", 0.4993, 0.3319, 0.5607], ["Ga", 0.6667, 0.6661, 0.5601], ["Ga", 0.8343, 0.001, 0.5603], ["Ga", 0.6683, 0.1678, 0.5601], ["Ga", 0.8335, 0.4997, 0.5607], ["Ga", 0.9987, 0.8334, 0.5598], ["Ga", 0.0012, 0.3328, 0.5609], ["N", 0.0, 0.5, 0.5462], ["N", 0.1667, 0.8333, 0.5462], ["N", 0.0, 0.0, 0.5462], ["N", 0.1667, 0.3333, 0.5462], ["N", 0.3333, 0.6667, 0.5462], ["N", 0.3333, 0.1667, 0.5462], ["N", 0.5, 0.5, 0.5462], ["N", 0.6667, 0.8333, 0.5462], ["N", 0.5, 0.0, 0.5462], ["N", 0.6667, 0.3333, 0.5462], ["N", 0.8333, 0.6667, 0.5462], ["N", 0.8333, 0.1667, 0.5462], ["Ga", 0.0, 0.5, 0.5031], ["Ga", 0.1667, 0.8333, 0.5031], ["Ga", 0.0, 0.0, 0.5031], ["Ga", 0.1667, 0.3333, 0.5031], ["Ga", 0.3333, 0.6667, 0.5031], ["Ga", 0.3333, 0.1667, 0.5031], ["Ga", 0.5, 0.5, 0.5031], ["Ga", 0.6667, 0.8333, 0.5031], ["Ga", 0.5, 0.0, 0.5031], ["Ga", 0.6667, 0.3333, 0.5031], ["Ga", 0.8333, 0.6667, 0.5031], ["Ga", 0.8333, 0.1667, 0.5031], ["N", 0.1667, 0.6667, 0.4891], ["N", 0.3333, 1.0, 0.4891], ["N", 0.1667, 0.1667, 0.4891], ["N", 0.3333, 0.5, 0.4891], ["N", 0.5, 0.8333, 0.4891], ["N", 0.5, 0.3333, 0.4891], ["N", 0.6667, 0.6667, 0.4891], ["N", 0.8333, 1.0, 0.4891], ["N", 0.6667, 0.1667, 0.4891], ["N", 0.8333, 0.5, 0.4891], ["N", 0.0, 0.8333, 0.4891], ["N", 1.0, 0.3333, 0.4891], ["Ga", 0.1667, 0.6667, 0.446], ["Ga", 0.3333, 1.0, 0.446], ["Ga", 0.1667, 0.1667, 0.446], ["Ga", 0.3333, 0.5, 0.446], ["Ga", 0.5, 0.8333, 0.446], ["Ga", 0.5, 0.3333, 0.446], ["Ga", 0.6667, 0.6667, 0.446], ["Ga", 0.8333, 1.0, 0.446], ["Ga", 0.6667, 0.1667, 0.446], ["Ga", 0.8333, 0.5, 0.446], ["Ga", 0.0, 0.8333, 0.446], ["Ga", 1.0, 0.3333, 0.446], ["N", 0.0, 0.5, 0.4319], ["N", 0.1667, 0.8333, 0.4319], ["N", 0.0, 0.0, 0.4319], ["N", 0.1667, 0.3333, 0.4319], ["N", 0.3333, 0.6667, 0.4319], ["N", 0.3333, 0.1667, 0.4319], ["N", 0.5, 0.5, 0.4319], ["N", 0.6667, 0.8333, 0.4319], ["N", 0.5, 0.0, 0.4319], ["N", 0.6667, 0.3333, 0.4319], ["N", 0.8333, 0.6667, 0.4319], ["N", 0.8333, 0.1667, 0.4319], ["Ga", 0.0, 0.5, 0.3888], ["Ga", 0.1667, 0.8333, 0.3888], ["Ga", 0.0, 0.0, 0.3888], ["Ga", 0.1667, 0.3333, 0.3888], ["Ga", 0.3333, 0.6667, 0.3888], ["Ga", 0.3333, 0.1667, 0.3888], ["Ga", 0.5, 0.5, 0.3888], ["Ga", 0.6667, 0.8333, 0.3888], ["Ga", 0.5, 0.0, 0.3888], ["Ga", 0.6667, 0.3333, 0.3888], ["Ga", 0.8333, 0.6667, 0.3888], ["Ga", 0.8333, 0.1667, 0.3888], ["N", 0.1667, 0.6667, 0.3748], ["N", 0.3333, 1.0, 0.3748], ["N", 0.1667, 0.1667, 0.3748], ["N", 0.3333, 0.5, 0.3748], ["N", 0.5, 0.8333, 0.3748], ["N", 0.5, 0.3333, 0.3748], ["N", 0.6667, 0.6667, 0.3748], ["N", 0.8333, 1.0, 0.3748], ["N", 0.6667, 0.1667, 0.3748], ["N", 0.8333, 0.5, 0.3748], ["N", 0.0, 0.8333, 0.3748], ["N", 1.0, 0.3333, 0.3748], ["H", 0.3333, 1.0, 0.3523], ["H", 0.1667, 0.1667, 0.3523], ["H", 0.3333, 0.5, 0.3523], ["H", 0.5, 0.8333, 0.3523], ["H", 0.6667, 0.6667, 0.3523], ["H", 0.6667, 0.1667, 0.3523], ["H", 0.8333, 0.5, 0.3523], ["H", 0.0, 0.8333, 0.3523], ["H", 1.0, 0.3333, 0.3523], ["Ga", 0.9986, 0.5006, 0.999], ["Ga", 0.1629, 0.8304, 0.9989], ["Ga", 0.0029, 0.0037, 1.0], ["Ga", 0.1629, 0.335, 0.9997], ["Ga", 0.3371, 0.6597, 0.9995], ["Ga", 0.3317, 0.1631, 0.0025], ["Ga", 0.4996, 0.4931, 0.9991], ["Ga", 0.6667, 0.8279, 0.0008], ["Ga", 0.4932, 0.9906, 0.9996], ["Ga", 0.6567, 0.3166, 0.0011], ["Ga", 0.8306, 0.6631, 0.0023], ["Ga", 0.8368, 0.1677, 0.0016], ["N", 0.1692, 0.6646, 0.0127], ["N", 0.33, 0.9942, 0.0145], ["N", 0.1667, 0.1699, 0.0144], ["N", 0.3339, 0.4944, 0.0139], ["N", 0.4993, 0.8287, 0.0139], ["N", 0.4989, 0.3298, 0.0151], ["N", 0.6626, 0.6612, 0.0149], ["N", 0.8326, 0.9969, 0.0137], ["N", 0.663, 0.1549, 0.0144], ["N", 0.8271, 0.4909, 0.0134], ["N", 0.9987, 0.8331, 0.0142], ["N", 0.9998, 0.3363, 0.015], ["Ga", 0.1672, 0.6665, 0.0563], ["Ga", 0.3329, 0.9986, 0.0572], ["Ga", 0.1665, 0.1675, 0.0573], ["Ga", 0.3336, 0.4991, 0.0569], ["Ga", 0.4999, 0.8329, 0.057], ["Ga", 0.5002, 0.3338, 0.0576], ["Ga", 0.6656, 0.6657, 0.0575], ["Ga", 0.8333, 0.9994, 0.057], ["Ga", 0.666, 0.1648, 0.0574], ["Ga", 0.8329, 0.4983, 0.0569], ["Ga", 0.0007, 0.834, 0.0571], ["Ga", 0.0005, 0.3343, 0.0574], ["N", 0.0, 0.5, 0.0712], ["N", 0.1667, 0.8333, 0.0712], ["N", 0.0, 0.0, 0.0712], ["N", 0.1667, 0.3333, 0.0712], ["N", 0.3333, 0.6667, 0.0712], ["N", 0.3333, 0.1667, 0.0712], ["N", 0.5, 0.5, 0.0712], ["N", 0.6667, 0.8333, 0.0712], ["N", 0.5, 0.0, 0.0712], ["N", 0.6667, 0.3333, 0.0712], ["N", 0.8333, 0.6667, 0.0712], ["N", 0.8333, 0.1667, 0.0712], ["Ga", 0.0, 0.5, 0.1143], ["Ga", 0.1667, 0.8333, 0.1143], ["Ga", 0.0, 0.0, 0.1143], ["Ga", 0.1667, 0.3333, 0.1143], ["Ga", 0.3333, 0.6667, 0.1143], ["Ga", 0.3333, 0.1667, 0.1143], ["Ga", 0.5, 0.5, 0.1143], ["Ga", 0.6667, 0.8333, 0.1143], ["Ga", 0.5, 0.0, 0.1143], ["Ga", 0.6667, 0.3333, 0.1143], ["Ga", 0.8333, 0.6667, 0.1143], ["Ga", 0.8333, 0.1667, 0.1143], ["N", 0.1667, 0.6667, 0.1284], ["N", 0.3333, 1.0, 0.1284], ["N", 0.1667, 0.1667, 0.1284], ["N", 0.3333, 0.5, 0.1284], ["N", 0.5, 0.8333, 0.1284], ["N", 0.5, 0.3333, 0.1284], ["N", 0.6667, 0.6667, 0.1284], ["N", 0.8333, 1.0, 0.1284], ["N", 0.6667, 0.1667, 0.1284], ["N", 0.8333, 0.5, 0.1284], ["N", 0.0, 0.8333, 0.1284], ["N", 1.0, 0.3333, 0.1284], ["Ga", 0.1667, 0.6667, 0.1715], ["Ga", 0.3333, 1.0, 0.1715], ["Ga", 0.1667, 0.1667, 0.1715], ["Ga", 0.3333, 0.5, 0.1715], ["Ga", 0.5, 0.8333, 0.1715], ["Ga", 0.5, 0.3333, 0.1715], ["Ga", 0.6667, 0.6667, 0.1715], ["Ga", 0.8333, 1.0, 0.1715], ["Ga", 0.6667, 0.1667, 0.1715], ["Ga", 0.8333, 0.5, 0.1715], ["Ga", 0.0, 0.8333, 0.1715], ["Ga", 1.0, 0.3333, 0.1715], ["N", 0.0, 0.5, 0.1856], ["N", 0.1667, 0.8333, 0.1856], ["N", 0.0, 0.0, 0.1856], ["N", 0.1667, 0.3333, 0.1856], ["N", 0.3333, 0.6667, 0.1856], ["N", 0.3333, 0.1667, 0.1856], ["N", 0.5, 0.5, 0.1856], ["N", 0.6667, 0.8333, 0.1856], ["N", 0.5, 0.0, 0.1856], ["N", 0.6667, 0.3333, 0.1856], ["N", 0.8333, 0.6667, 0.1856], ["N", 0.8333, 0.1667, 0.1856], ["Ga", 0.0, 0.5, 0.2286], ["Ga", 0.1667, 0.8333, 0.2286], ["Ga", 0.0, 0.0, 0.2286], ["Ga", 0.1667, 0.3333, 0.2286], ["Ga", 0.3333, 0.6667, 0.2286], ["Ga", 0.3333, 0.1667, 0.2286], ["Ga", 0.5, 0.5, 0.2286], ["Ga", 0.6667, 0.8333, 0.2286], ["Ga", 0.5, 0.0, 0.2286], ["Ga", 0.6667, 0.3333, 0.2286], ["Ga", 0.8333, 0.6667, 0.2286], ["Ga", 0.8333, 0.1667, 0.2286], ["N", 0.1667, 0.6667, 0.2427], ["N", 0.3333, 1.0, 0.2427], ["N", 0.1667, 0.1667, 0.2427], ["N", 0.3333, 0.5, 0.2427], ["N", 0.5, 0.8333, 0.2427], ["N", 0.5, 0.3333, 0.2427], ["N", 0.6667, 0.6667, 0.2427], ["N", 0.8333, 1.0, 0.2427], ["N", 0.6667, 0.1667, 0.2427], ["N", 0.8333, 0.5, 0.2427], ["N", 0.0, 0.8333, 0.2427], ["N", 1.0, 0.3333, 0.2427], ["H", 0.3333, 1.0, 0.2652], ["H", 0.1667, 0.1667, 0.2652], ["H", 0.3333, 0.5, 0.2652], ["H", 0.5, 0.8333, 0.2652], ["H", 0.6667, 0.6667, 0.2652], ["H", 0.6667, 0.1667, 0.2652], ["H", 0.8333, 0.5, 0.2652], ["H", 0.0, 0.8333, 0.2652], ["H", 1.0, 0.3333, 0.2652], ["O", 0.1102, 0.4981, 0.8989], ["La", 0.839, 0.4756, 0.6849], ["La", 0.9596, 0.8419, 0.9329], ["La", 0.2143, 0.2191, 0.9317], ["Hf", 0.1109, 0.4344, 0.7448], ["Hf", 0.8223, 0.1528, 0.8174], ["O", 0.6627, 0.8146, 0.9593], ["Hf", 0.3051, 0.2252, 0.7492], ["O", 0.9937, 0.5069, 0.9577], ["O", 0.4855, 0.7723, 0.9065], ["O", 0.0012, 0.2219, 0.8971], ["Hf", 0.1926, 0.6869, 0.6775], ["La", 0.26, 0.7418, 0.93], ["O", 0.3263, 0.4138, 0.8944], ["O", 0.1102, 0.1196, 0.7746], ["O", 0.998, 0.6388, 0.8262], ["O", 0.865, 0.5837, 0.7772], ["N", 0.2317, 0.7982, 0.8725], ["O", 0.6889, 0.8506, 0.6577], ["O", 0.2598, 0.0143, 0.9115], ["Hf", 0.9294, 0.4604, 0.7973], ["O", 0.8587, 0.1896, 0.9614], ["O", 0.4668, 0.3548, 0.7241], ["O", 0.5678, 0.633, 0.7839], ["O", 0.2751, 0.413, 0.7504], ["N", 0.3677, 0.6955, 0.6623], ["O", 0.5607, 0.969, 0.7151], ["O", 0.3654, 0.6506, 0.9588], ["O", 0.7322, 0.2919, 0.7885], ["O", 0.5157, 0.0138, 0.6556], ["Hf", 0.0792, 0.6049, 0.8637], ["N", 0.9771, 0.8158, 0.7101], ["O", 0.1641, 0.1458, 0.8732], ["Hf", 0.9876, 0.3543, 0.9338], ["O", 0.8237, 0.6598, 0.9621], ["O", 0.0302, 0.5219, 0.657], ["Hf", 0.9613, 0.7712, 0.8009], ["O", 0.9611, 0.3061, 0.7777], ["N", 0.7722, 0.9721, 0.8427], ["O", 0.7322, 0.0103, 0.7846], ["O", 0.8041, 0.3045, 0.9152], ["O", 0.983, 0.8657, 0.8779], ["O", 0.3696, 0.2777, 0.7918], ["Hf", 0.8095, 0.7978, 0.6855], ["La", 0.3433, 0.5406, 0.8023], ["La", 0.6632, 0.5586, 0.7508], ["O", 0.1076, 0.9565, 0.8251], ["O", 0.4974, 0.2874, 0.9065], ["La", 0.5036, 0.1659, 0.6942], ["O", 0.8426, 0.8317, 0.7742], ["O", 0.8243, 0.6633, 0.6584], ["O", 0.146, 0.8189, 0.9586], ["O", 0.1904, 0.528, 0.8434], ["O", 0.1464, 0.3481, 0.9587], ["O", 0.6624, 0.3201, 0.6583], ["Hf", 0.9355, 0.0287, 0.8719], ["O", 0.6502, 0.6731, 0.711], ["O", 0.3869, 0.0939, 0.7539], ["La", 0.698, 0.0211, 0.9315], ["O", 0.2777, 0.8913, 0.7005], ["La", 0.5006, 0.8859, 0.8621], ["Hf", 0.4525, 0.1183, 0.9339], ["O", 0.515, 0.4908, 0.6566], ["La", 0.3757, 0.4768, 0.6891], ["Hf", 0.99, 0.9507, 0.7424], ["La", 0.705, 0.2874, 0.8714], ["Hf", 0.5413, 0.8783, 0.6767], ["Hf", 0.6909, 0.827, 0.8055], ["O", 0.83, 0.9467, 0.9075], ["O", 0.6149, 0.2654, 0.9612], ["Hf", 0.7652, 0.6322, 0.8669], ["O", 0.164, 0.1024, 0.7165], ["N", 0.1607, 0.6032, 0.7181], ["Hf", 0.5314, 0.6568, 0.9345], ["O", 0.7161, 0.3048, 0.7192], ["O", 0.5101, 0.4901, 0.958], ["O", 0.9936, 0.9886, 0.6601], ["O", 0.1337, 0.8107, 0.6536], ["O", 0.3345, 0.1578, 0.9622], ["N", 0.1707, 0.3182, 0.6625], ["O", 0.675, 0.6376, 0.905], ["La", 0.5081, 0.1739, 0.8], ["O", 0.6302, 0.1108, 0.8351], ["O", 0.9865, 0.2799, 0.7169], ["La", 0.7231, 0.4655, 0.9349], ["Hf", 0.1484, 0.9581, 0.682], ["O", 0.4717, 0.9697, 0.958], ["Hf", 0.1564, 0.3635, 0.869], ["La", 0.25, 0.8128, 0.7475], ["O", 0.0276, 0.1982, 0.8337], ["Hf", 0.9976, 0.1716, 0.6815], ["O", 0.8661, 0.9907, 0.7146], ["O", 0.366, 0.1396, 0.8461], ["O", 0.3003, 0.3623, 0.8376], ["La", 0.7665, 0.1412, 0.74], ["O", 0.8468, 0.1682, 0.6592], ["O", 0.0246, 0.0302, 0.9597], ["Hf", 0.1968, 0.9642, 0.8692], ["O", 0.3117, 0.1214, 0.6601], ["O", 0.1403, 0.5716, 0.7797], ["N", 0.6172, 0.4421, 0.8533], ["O", 0.7933, 0.7357, 0.828], ["Hf", 0.183, 0.1618, 0.8165], ["O", 0.8981, 0.3577, 0.8375], ["O", 0.8875, 0.5657, 0.8845], ["Hf", 0.4226, 0.3272, 0.8686], ["O", 0.4919, 0.7683, 0.8191], ["O", 0.0963, 0.8621, 0.7676], ["O", 0.5487, 0.0643, 0.8995]]}, "structure_after_r2scan": {"lattice_angstrom": [[9.567, 5.524, 0.0], [-9.567, 5.524, 0.0], [0.0, 0.0, 45.44]], "sites_fractional": [["Ga", 0.006, 0.502, 0.6165], ["Ga", 0.1648, 0.8328, 0.6134], ["Ga", 0.0013, 0.0017, 0.617], ["Ga", 0.1698, 0.3345, 0.6213], ["Ga", 0.3426, 0.6705, 0.6191], ["Ga", 0.3321, 0.1648, 0.6195], ["Ga", 0.5029, 0.4984, 0.6173], ["Ga", 0.6726, 0.8362, 0.6155], ["Ga", 0.5029, 0.0051, 0.6148], ["Ga", 0.6662, 0.3327, 0.6182], ["Ga", 0.8329, 0.6673, 0.6173], ["Ga", 0.8359, 0.1701, 0.6178], ["N", 0.1743, 0.6686, 0.603], ["N", 0.3339, 0.0011, 0.6027], ["N", 0.1686, 0.1674, 0.6042], ["N", 0.3353, 0.5016, 0.6044], ["N", 0.5051, 0.8367, 0.6032], ["N", 0.4987, 0.3287, 0.6036], ["N", 0.6679, 0.6678, 0.6028], ["N", 0.8373, 0.0039, 0.603], ["N", 0.6712, 0.1704, 0.6028], ["N", 0.8356, 0.5011, 0.6041], ["N", 0.9971, 0.8343, 0.6023], ["N", 0.004, 0.335, 0.6037], ["Ga", 0.1682, 0.6662, 0.5601], ["Ga", 0.3337, 0.0014, 0.56], ["Ga", 0.1675, 0.1676, 0.5612], ["Ga", 0.3328, 0.4998, 0.5613], ["Ga", 0.5, 0.833, 0.5602], ["Ga", 0.4994, 0.3321, 0.5608], ["Ga", 0.6666, 0.6664, 0.5601], ["Ga", 0.8343, 0.0011, 0.5602], ["Ga", 0.6683, 0.1681, 0.5602], ["Ga", 0.8334, 0.4999, 0.5608], ["Ga", 0.9986, 0.8336, 0.5598], ["Ga", 0.0013, 0.3333, 0.5609], ["N", 0.0, 0.5, 0.5462], ["N", 0.1667, 0.8333, 0.5462], ["N", 0.0, 0.0, 0.5462], ["N", 0.1667, 0.3333, 0.5462], ["N", 0.3333, 0.6667, 0.5462], ["N", 0.3333, 0.1667, 0.5462], ["N", 0.5, 0.5, 0.5462], ["N", 0.6667, 0.8333, 0.5462], ["N", 0.5, 0.0, 0.5462], ["N", 0.6667, 0.3333, 0.5462], ["N", 0.8333, 0.6667, 0.5462], ["N", 0.8333, 0.1667, 0.5462], ["Ga", 0.0, 0.5, 0.5031], ["Ga", 0.1667, 0.8333, 0.5031], ["Ga", 0.0, 0.0, 0.5031], ["Ga", 0.1667, 0.3333, 0.5031], ["Ga", 0.3333, 0.6667, 0.5031], ["Ga", 0.3333, 0.1667, 0.5031], ["Ga", 0.5, 0.5, 0.5031], ["Ga", 0.6667, 0.8333, 0.5031], ["Ga", 0.5, 0.0, 0.5031], ["Ga", 0.6667, 0.3333, 0.5031], ["Ga", 0.8333, 0.6667, 0.5031], ["Ga", 0.8333, 0.1667, 0.5031], ["N", 0.1667, 0.6667, 0.4891], ["N", 0.3333, 1.0, 0.4891], ["N", 0.1667, 0.1667, 0.4891], ["N", 0.3333, 0.5, 0.4891], ["N", 0.5, 0.8333, 0.4891], ["N", 0.5, 0.3333, 0.4891], ["N", 0.6667, 0.6667, 0.4891], ["N", 0.8333, 1.0, 0.4891], ["N", 0.6667, 0.1667, 0.4891], ["N", 0.8333, 0.5, 0.4891], ["N", 0.0, 0.8333, 0.4891], ["N", 1.0, 0.3333, 0.4891], ["Ga", 0.1667, 0.6667, 0.446], ["Ga", 0.3333, 1.0, 0.446], ["Ga", 0.1667, 0.1667, 0.446], ["Ga", 0.3333, 0.5, 0.446], ["Ga", 0.5, 0.8333, 0.446], ["Ga", 0.5, 0.3333, 0.446], ["Ga", 0.6667, 0.6667, 0.446], ["Ga", 0.8333, 1.0, 0.446], ["Ga", 0.6667, 0.1667, 0.446], ["Ga", 0.8333, 0.5, 0.446], ["Ga", 0.0, 0.8333, 0.446], ["Ga", 1.0, 0.3333, 0.446], ["N", 0.0, 0.5, 0.4319], ["N", 0.1667, 0.8333, 0.4319], ["N", 0.0, 0.0, 0.4319], ["N", 0.1667, 0.3333, 0.4319], ["N", 0.3333, 0.6667, 0.4319], ["N", 0.3333, 0.1667, 0.4319], ["N", 0.5, 0.5, 0.4319], ["N", 0.6667, 0.8333, 0.4319], ["N", 0.5, 0.0, 0.4319], ["N", 0.6667, 0.3333, 0.4319], ["N", 0.8333, 0.6667, 0.4319], ["N", 0.8333, 0.1667, 0.4319], ["Ga", 0.0, 0.5, 0.3888], ["Ga", 0.1667, 0.8333, 0.3888], ["Ga", 0.0, 0.0, 0.3888], ["Ga", 0.1667, 0.3333, 0.3888], ["Ga", 0.3333, 0.6667, 0.3888], ["Ga", 0.3333, 0.1667, 0.3888], ["Ga", 0.5, 0.5, 0.3888], ["Ga", 0.6667, 0.8333, 0.3888], ["Ga", 0.5, 0.0, 0.3888], ["Ga", 0.6667, 0.3333, 0.3888], ["Ga", 0.8333, 0.6667, 0.3888], ["Ga", 0.8333, 0.1667, 0.3888], ["N", 0.1667, 0.6667, 0.3748], ["N", 0.3333, 1.0, 0.3748], ["N", 0.1667, 0.1667, 0.3748], ["N", 0.3333, 0.5, 0.3748], ["N", 0.5, 0.8333, 0.3748], ["N", 0.5, 0.3333, 0.3748], ["N", 0.6667, 0.6667, 0.3748], ["N", 0.8333, 1.0, 0.3748], ["N", 0.6667, 0.1667, 0.3748], ["N", 0.8333, 0.5, 0.3748], ["N", 0.0, 0.8333, 0.3748], ["N", 1.0, 0.3333, 0.3748], ["H", 0.3333, 1.0, 0.3523], ["H", 0.1667, 0.1667, 0.3523], ["H", 0.3333, 0.5, 0.3523], ["H", 0.5, 0.8333, 0.3523], ["H", 0.6667, 0.6667, 0.3523], ["H", 0.6667, 0.1667, 0.3523], ["H", 0.8333, 0.5, 0.3523], ["H", 0.0, 0.8333, 0.3523], ["H", 1.0, 0.3333, 0.3523], ["Ga", 0.9982, 0.5016, 0.9989], ["Ga", 0.1619, 0.8315, 0.9988], ["Ga", 0.0023, 0.0046, 1.0], ["Ga", 0.1622, 0.3358, 0.9995], ["Ga", 0.3359, 0.6608, 0.9993], ["Ga", 0.3309, 0.1648, 0.0024], ["Ga", 0.499, 0.4945, 0.9991], ["Ga", 0.6658, 0.8287, 0.0006], ["Ga", 0.4921, 0.992, 0.9997], ["Ga", 0.6561, 0.3178, 0.0008], ["Ga", 0.8302, 0.6642, 0.0021], ["Ga", 0.8364, 0.1688, 0.0014], ["N", 0.1686, 0.6658, 0.0128], ["N", 0.3292, 0.9958, 0.0144], ["N", 0.1659, 0.1709, 0.0145], ["N", 0.3332, 0.4955, 0.0138], ["N", 0.4988, 0.8298, 0.0138], ["N", 0.4986, 0.3311, 0.015], ["N", 0.6623, 0.6625, 0.0148], ["N", 0.8321, 0.9981, 0.0138], ["N", 0.6623, 0.1563, 0.0143], ["N", 0.8267, 0.4919, 0.0133], ["N", 0.9981, 0.834, 0.0143], ["N", 0.9994, 0.3372, 0.0149], ["Ga", 0.1672, 0.6667, 0.0563], ["Ga", 0.3327, 0.9989, 0.0571], ["Ga", 0.1664, 0.1678, 0.0572], ["Ga", 0.3334, 0.4993, 0.0568], ["Ga", 0.4997, 0.833, 0.0569], ["Ga", 0.5001, 0.334, 0.0575], ["Ga", 0.6655, 0.6659, 0.0574], ["Ga", 0.8332, 0.9995, 0.0569], ["Ga", 0.6658, 0.1649, 0.0572], ["Ga", 0.8327, 0.4984, 0.0568], ["Ga", 0.0005, 0.8341, 0.0571], ["Ga", 0.0006, 0.3345, 0.0573], ["N", 0.0, 0.5, 0.0712], ["N", 0.1667, 0.8333, 0.0712], ["N", 0.0, 0.0, 0.0712], ["N", 0.1667, 0.3333, 0.0712], ["N", 0.3333, 0.6667, 0.0712], ["N", 0.3333, 0.1667, 0.0712], ["N", 0.5, 0.5, 0.0712], ["N", 0.6667, 0.8333, 0.0712], ["N", 0.5, 0.0, 0.0712], ["N", 0.6667, 0.3333, 0.0712], ["N", 0.8333, 0.6667, 0.0712], ["N", 0.8333, 0.1667, 0.0712], ["Ga", 0.0, 0.5, 0.1143], ["Ga", 0.1667, 0.8333, 0.1143], ["Ga", 0.0, 0.0, 0.1143], ["Ga", 0.1667, 0.3333, 0.1143], ["Ga", 0.3333, 0.6667, 0.1143], ["Ga", 0.3333, 0.1667, 0.1143], ["Ga", 0.5, 0.5, 0.1143], ["Ga", 0.6667, 0.8333, 0.1143], ["Ga", 0.5, 0.0, 0.1143], ["Ga", 0.6667, 0.3333, 0.1143], ["Ga", 0.8333, 0.6667, 0.1143], ["Ga", 0.8333, 0.1667, 0.1143], ["N", 0.1667, 0.6667, 0.1284], ["N", 0.3333, 1.0, 0.1284], ["N", 0.1667, 0.1667, 0.1284], ["N", 0.3333, 0.5, 0.1284], ["N", 0.5, 0.8333, 0.1284], ["N", 0.5, 0.3333, 0.1284], ["N", 0.6667, 0.6667, 0.1284], ["N", 0.8333, 1.0, 0.1284], ["N", 0.6667, 0.1667, 0.1284], ["N", 0.8333, 0.5, 0.1284], ["N", 0.0, 0.8333, 0.1284], ["N", 1.0, 0.3333, 0.1284], ["Ga", 0.1667, 0.6667, 0.1715], ["Ga", 0.3333, 1.0, 0.1715], ["Ga", 0.1667, 0.1667, 0.1715], ["Ga", 0.3333, 0.5, 0.1715], ["Ga", 0.5, 0.8333, 0.1715], ["Ga", 0.5, 0.3333, 0.1715], ["Ga", 0.6667, 0.6667, 0.1715], ["Ga", 0.8333, 1.0, 0.1715], ["Ga", 0.6667, 0.1667, 0.1715], ["Ga", 0.8333, 0.5, 0.1715], ["Ga", 0.0, 0.8333, 0.1715], ["Ga", 1.0, 0.3333, 0.1715], ["N", 0.0, 0.5, 0.1856], ["N", 0.1667, 0.8333, 0.1856], ["N", 0.0, 0.0, 0.1856], ["N", 0.1667, 0.3333, 0.1856], ["N", 0.3333, 0.6667, 0.1856], ["N", 0.3333, 0.1667, 0.1856], ["N", 0.5, 0.5, 0.1856], ["N", 0.6667, 0.8333, 0.1856], ["N", 0.5, 0.0, 0.1856], ["N", 0.6667, 0.3333, 0.1856], ["N", 0.8333, 0.6667, 0.1856], ["N", 0.8333, 0.1667, 0.1856], ["Ga", 0.0, 0.5, 0.2286], ["Ga", 0.1667, 0.8333, 0.2286], ["Ga", 0.0, 0.0, 0.2286], ["Ga", 0.1667, 0.3333, 0.2286], ["Ga", 0.3333, 0.6667, 0.2286], ["Ga", 0.3333, 0.1667, 0.2286], ["Ga", 0.5, 0.5, 0.2286], ["Ga", 0.6667, 0.8333, 0.2286], ["Ga", 0.5, 0.0, 0.2286], ["Ga", 0.6667, 0.3333, 0.2286], ["Ga", 0.8333, 0.6667, 0.2286], ["Ga", 0.8333, 0.1667, 0.2286], ["N", 0.1667, 0.6667, 0.2427], ["N", 0.3333, 1.0, 0.2427], ["N", 0.1667, 0.1667, 0.2427], ["N", 0.3333, 0.5, 0.2427], ["N", 0.5, 0.8333, 0.2427], ["N", 0.5, 0.3333, 0.2427], ["N", 0.6667, 0.6667, 0.2427], ["N", 0.8333, 1.0, 0.2427], ["N", 0.6667, 0.1667, 0.2427], ["N", 0.8333, 0.5, 0.2427], ["N", 0.0, 0.8333, 0.2427], ["N", 1.0, 0.3333, 0.2427], ["H", 0.3333, 1.0, 0.2652], ["H", 0.1667, 0.1667, 0.2652], ["H", 0.3333, 0.5, 0.2652], ["H", 0.5, 0.8333, 0.2652], ["H", 0.6667, 0.6667, 0.2652], ["H", 0.6667, 0.1667, 0.2652], ["H", 0.8333, 0.5, 0.2652], ["H", 0.0, 0.8333, 0.2652], ["H", 1.0, 0.3333, 0.2652], ["O", 0.1077, 0.5038, 0.899], ["La", 0.8401, 0.4879, 0.686], ["La", 0.9567, 0.8451, 0.9327], ["La", 0.2117, 0.2216, 0.931], ["Hf", 0.1092, 0.4405, 0.7442], ["Hf", 0.8189, 0.1577, 0.8175], ["O", 0.6603, 0.8156, 0.9592], ["Hf", 0.3041, 0.2314, 0.7493], ["O", 0.9952, 0.5096, 0.9579], ["O", 0.4844, 0.7764, 0.9066], ["O", 0.0019, 0.2288, 0.8974], ["Hf", 0.1918, 0.6933, 0.6775], ["La", 0.257, 0.7442, 0.9297], ["O", 0.3256, 0.4202, 0.8945], ["O", 0.1084, 0.1249, 0.7745], ["O", 0.9993, 0.6459, 0.8258], ["O", 0.8603, 0.5858, 0.7774], ["N", 0.229, 0.8027, 0.8726], ["O", 0.6867, 0.856, 0.6573], ["O", 0.2541, 0.0162, 0.9117], ["Hf", 0.9303, 0.4667, 0.7971], ["O", 0.856, 0.1916, 0.9613], ["O", 0.4651, 0.3595, 0.7237], ["O", 0.5646, 0.6405, 0.7827], ["O", 0.2733, 0.4192, 0.7493], ["N", 0.3663, 0.6991, 0.6626], ["O", 0.5625, 0.9783, 0.7151], ["O", 0.362, 0.6521, 0.9588], ["O", 0.7343, 0.2922, 0.7889], ["O", 0.5164, 0.0161, 0.6555], ["Hf", 0.0758, 0.6089, 0.8635], ["N", 0.9749, 0.8187, 0.7097], ["O", 0.1618, 0.1499, 0.8736], ["Hf", 0.9847, 0.3561, 0.9336], ["O", 0.8236, 0.6615, 0.9621], ["O", 0.028, 0.528, 0.6572], ["Hf", 0.9577, 0.7754, 0.8009], ["O", 0.9632, 0.3148, 0.7768], ["N", 0.771, 0.9775, 0.8424], ["O", 0.73, 0.0156, 0.7846], ["O", 0.8021, 0.3083, 0.9153], ["O", 0.9797, 0.8692, 0.8778], ["O", 0.3676, 0.2871, 0.7917], ["Hf", 0.8089, 0.8055, 0.6852], ["La", 0.3408, 0.5451, 0.8019], ["La", 0.6616, 0.5664, 0.75], ["O", 0.1018, 0.9616, 0.8252], ["O", 0.4932, 0.289, 0.9064], ["La", 0.5052, 0.1733, 0.6944], ["O", 0.8409, 0.8368, 0.7739], ["O", 0.8211, 0.6702, 0.6579], ["O", 0.1438, 0.8209, 0.9587], ["O", 0.1878, 0.5339, 0.8431], ["O", 0.1437, 0.348, 0.9587], ["O", 0.6677, 0.3268, 0.6587], ["Hf", 0.9338, 0.0334, 0.8718], ["O", 0.6461, 0.6811, 0.71], ["O", 0.3876, 0.1018, 0.7543], ["La", 0.6928, 0.0226, 0.9317], ["O", 0.2785, 0.8963, 0.7002], ["La", 0.4951, 0.8886, 0.862], ["Hf", 0.4482, 0.1206, 0.9338], ["O", 0.5127, 0.4908, 0.6565], ["La", 0.3757, 0.4817, 0.689], ["Hf", 0.9899, 0.9544, 0.7423], ["La", 0.7008, 0.2906, 0.8715], ["Hf", 0.5408, 0.8823, 0.6773], ["Hf", 0.6889, 0.8322, 0.8051], ["O", 0.8278, 0.9526, 0.9072], ["O", 0.6127, 0.2681, 0.961], ["Hf", 0.7627, 0.6386, 0.867], ["O", 0.1651, 0.1054, 0.7165], ["N", 0.1551, 0.6092, 0.7179], ["Hf", 0.5272, 0.6581, 0.9344], ["O", 0.716, 0.315, 0.7198], ["O", 0.5089, 0.4934, 0.9581], ["O", 0.9934, 0.9925, 0.6598], ["O", 0.1319, 0.8158, 0.6534], ["O", 0.3324, 0.1621, 0.9623], ["N", 0.1697, 0.3222, 0.6623], ["O", 0.673, 0.642, 0.9052], ["La", 0.5087, 0.1836, 0.7998], ["O", 0.6257, 0.114, 0.8353], ["O", 0.9855, 0.288, 0.716], ["La", 0.7195, 0.4688, 0.9345], ["Hf", 0.1485, 0.9629, 0.682], ["O", 0.4686, 0.9727, 0.9582], ["Hf", 0.1552, 0.3705, 0.869], ["La", 0.2504, 0.8184, 0.7478], ["O", 0.0257, 0.2037, 0.8339], ["Hf", 0.9969, 0.1767, 0.6813], ["O", 0.8669, 0.997, 0.7145], ["O", 0.3632, 0.1448, 0.8458], ["O", 0.2974, 0.3671, 0.8378], ["La", 0.7682, 0.1491, 0.7403], ["O", 0.8466, 0.1658, 0.6582], ["O", 0.0224, 0.0311, 0.9599], ["Hf", 0.1937, 0.9694, 0.8692], ["O", 0.3123, 0.1252, 0.66], ["O", 0.1437, 0.5795, 0.7793], ["N", 0.6154, 0.4475, 0.8532], ["O", 0.7894, 0.7401, 0.828], ["Hf", 0.1796, 0.1665, 0.8163], ["O", 0.8961, 0.3637, 0.8375], ["O", 0.8834, 0.5706, 0.8844], ["Hf", 0.4212, 0.3333, 0.8684], ["O", 0.4904, 0.772, 0.8191], ["O", 0.0934, 0.8658, 0.7677], ["O", 0.5457, 0.0671, 0.8998]]}, "definitions": "The barrier for holes is the channel's valence edge less the insulator's, and that for electrons is the insulator's conduction edge less the channel's. By our own rule, the glass's valence edge passes over one filled level for every 20 anions, which in oxides usually puts it 0.2 to 0.7 eV under the highest, and with nitrogen can put it further. Its conduction edge passes over up to as many empty levels that are spread over fewer than ten atoms.", "run_times": ["r²SCAN and HSE06 on the channel's crystal (4 atoms): 11 s on 16 vCPUs (Intel Xeon).", "melt, quench and vibrations of the glass with PET-MAD, 6 runs (95 atoms): 2,082 to 2,188 s each on 4 vCPUs (AMD EPYC).", "r²SCAN relaxation of the glass in the DFT code, 6 runs (95 atoms): 188 to 1,425 s each on 16 vCPUs (AMD EPYC, Intel Xeon).", "levels of the glass in the DFT code, once with HSE06 and twice with dielectric-dependent PBE0, 6 runs (95 atoms): 432 to 1,003 s each on 16 vCPUs (AMD EPYC, Intel Xeon).", "melt and quench of the insulator on the channel with PET-MAD, 10 runs (277 atoms): 626 to 1,708 s each on 16 vCPUs (AMD EPYC, Intel Xeon).", "r²SCAN relaxation of the stack in the DFT code, 10 runs (367 atoms): 410 to 1,575 s each on 16 vCPUs (AMD EPYC, Intel Xeon)."]}